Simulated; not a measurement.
{"fragment": "CH3C(O)2CC(C)O", "formula": "C5H3O3", "face": "Mo(110)", "about": "Part of a network of reactions for the thermal atomic layer deposition of Mo on itself. The slab was cut from the crystal at rev-vdW-DF2's lattice (a = 3.149 Å), and is 6.7 Å thick, with its lowest 50% of atoms held. In rev-vdW-DF2's tests of this slab with Cl, CO and an adatom, a finer k-mesh than the energies' moved an energy of adsorption by up to 0.03 eV (1.5%), a wider cell (where the site was the same) by 0.02 eV (0.8%), and more held layers by 0.02 eV (0.9%), where the percentages are of those energies' mean size. ", "method": "Plane-wave PAW DFT. rev-vdW-DF2 made the structures and vibrations, from starts that learned potentials proposed, and r²SCAN+rVV10, optB88-vdW and RPBE are single points on those structures. optB88-vdW is close kin to rev-vdW-DF2, so their agreement shows little, and RPBE has no dispersion, so it binds large fragments too weakly. A star marks what is adsorbed. Each fragment is alone in its cell on a clean face, where a film that grows is crowded and rough. Energies are electronic, with no zero-point energy unless they say so. The slab is Mo64, with its lowest 32 atoms held, in a cell of 1.12 nm² by 25 Å, with a dipole correction. Its k-mesh is 2×2 shifted for structures and 3×3 for energies, which are extrapolated from a Gaussian smearing of 0.2 eV. Each energy had a search for lower electronic states. rev-vdW-DF2's also tested for a magnet, and the other methods have spin only where it found one. Free molecules and solids were relaxed in rev-vdW-DF2 too, in cells and meshes of their own, and each method has one cutoff for them and the slab. Atoms count as bonded within 1.22 times the sum of their covalent radii plus 0.1 Å, and hollows of different stacking aren't told apart. Wavenumbers are with the slab held still, so by the reduced mass the stretch of a bond to one of its atoms is too low, by up to about half where that atom is much the lighter.", "search": "The learned potential PET-MAD relaxed 112 starts, which were made by docking it at random sites. It then tried 96 changes to the lowest. Another learned potential relaxed 144 more starts. DFT relaxed 5 of the proposed structures.", "known_errors": ["Against 9 binding energies of H, O and small molecules on Ru, Rh and Ir, derived from measurements, the mean absolute error was 0.33 eV (29% of the mean size) in rev-vdW-DF2, 0.49 (43%) in r²SCAN+rVV10, 0.33 (29%) in optB88-vdW and 0.29 (25%) in RPBE. In rev-vdW-DF2, all of them were too strong. RPBE's error is mostly that of NH₃ and two alkanes, which it binds too weakly or not at all. In rev-vdW-DF2, 7 differences between them of over 0.2 eV (0.61 on average) were 25% off, and 100% had the right sign. So rev-vdW-DF2 missed our pass mark (0.2 eV and 25%, with differences under 50% off and 85% right in sign). Trends between faces are barely tested. No measured case had a halogen, a precursor or a large ligand, or was on Mo or a compound.", "A random 75 early fragments were searched again, about three times as hard and from another seed. In rev-vdW-DF2 that found a state over 0.1 eV lower (3% of a mean formation energy) in 6 of them, by at most 0.8 eV. The larger ones among them had had about 50 to 65 starts on PET-MAD, where later ones have 112."], "first_starts_that_became_something_else_on_PET-MAD": {"CH3C(O)CC(C)O* + O*": 57, "CH3C(O)CCC* + 2 O*": 10, "CH3C(O)C(O)C(C)O*": 2, "CH3C(O)CC(O)CO*": 2, "others": 6}, "formation_energy_eV": {"reaction": "5 CH4(g) + 3 H2O(g) → CH3C(O)2CC(C)O* + 11.5 H2(g)", "rev-vdW-DF2": 3.71, "r²SCAN+rVV10": 4.28, "optB88-vdW": 3.6, "RPBE": 6.43, "range": "2.83 eV, 63% of their mean size (0.68 eV without RPBE)", "signs": "agree"}, "in_rev-vdW-DF2": {"bonded": "C to 3 Mo; C to 2 Mo (×2); O to 2 Mo (×2); O to 1 Mo", "bonds_to_the_slab_Å": {"C1–Mo(s)": [2.05, 2.17, 2.34], "C2–Mo(s)": [2.26, 2.61], "O3–Mo(s)": [2.14, 2.16], "C4–Mo(s)": [2.15, 2.16], "O10–Mo(s)": [2.1, 2.1], "O11–Mo(s)": [1.97]}, "own_bonds_Å": {"C1–C2": 1.44, "C2–O3": 1.42, "C2–C4": 1.45, "C4–C5": 1.53, "C5–C6": 1.51, "C5–O10": 1.51, "C5–O11": 1.39}, "bader_charge_e": -3.02, "bader_charges_e": {"C1": -0.78, "C2": 0.36, "O3": -1.05, "C4": -0.51, "C5": 0.9, "C6": 0.04, "O10": -1.02, "O11": -1.05}, "work_function_eV": {"clean": 4.84, "with_it": 4.76}, "d_band_centre_of_the_bonded_atoms_when_clean_eV": -0.21, "largest_move_of_a_slab_atom_Å": 0.23, "wavenumbers_cm-1": "134 155 186 223 236 249 303 363 380 418 437 495 499 524 561 604 626 635 675 784 851 878 1033 1068 1096 1154 1249 1350 1424 1425 2957 3036 3041", "poses_and_their_eV_above_it_on_the_structures_mesh": [["C to 3 Mo; C to 2 Mo (×2); O to 2 Mo (×2); O to 1 Mo", 0.0], ["C to 3 Mo (×3); O to 2 Mo (×3)", 0.13], ["C to 3 Mo (×3); O to 2 Mo (×3); C to 1 Mo", 0.15], ["C to 3 Mo; C to 2 Mo (×2); O to 2 Mo (×2); O to 3 Mo", 0.16]], "structure_Å": "C1 0.00 0.00 1.41; C2 0.20 -1.36 1.83; O3 -0.99 -2.12 1.72; C4 1.44 -2.09 1.67; C5 2.80 -2.16 2.38; C6 2.76 -2.43 3.86; H7 3.78 -2.61 4.23; H8 2.33 -1.56 4.38; H9 2.13 -3.31 4.07; O10 3.36 -3.38 1.68; O11 3.63 -1.09 2.07; Mo(s) -1.71 -0.92 0.11; Mo(s) 1.25 -0.89 -0.12; Mo(s) 0.21 1.60 0.15; Mo(s) -0.69 -3.52 0.11; Mo(s) 1.92 -3.56 0.17; Mo(s) 4.72 -3.51 0.08; Mo(s) 3.92 -0.77 0.15"}, "doubts": ["Some of these results are doubtful; see the notes after them."], "notes_on_the_results": {"doubts": ["In DFT 1 of its 5 starts didn't stay whole, and the lowest of those became CH3C(O)CC(C)O* + O*, so this minimum may be a high and short-lived one, whose energy is no guide to how strongly the face binds it."]}, "run_times": ["a search for a fragment's poses with the learned potential PET-MAD (75 atoms): 599 s on 16 vCPUs (AMD EPYC).", "relaxations with a learned potential, and not DFT (75 atoms): 30 s on one shared H100.", "rev-vdW-DF2 relaxation of a slab, 6 runs (64 to 75 atoms): 29 to 421 s each on 16 vCPUs (AMD EPYC).", "rev-vdW-DF2 single point on a slab, with a search for lower electronic states, 3 runs (64 to 75 atoms): 20 to 446 s each on 16 vCPUs (AMD EPYC).", "r²SCAN+rVV10 single point on a slab, with a search for lower electronic states, 2 runs (64 to 75 atoms): 166 to 211 s each on 16 vCPUs (AMD EPYC).", "optB88-vdW single point on a slab, with a search for lower electronic states, 2 runs (64 to 75 atoms): 41 to 64 s each on 16 vCPUs (AMD EPYC).", "RPBE single point on a slab, with a search for lower electronic states, 2 runs (64 to 75 atoms): 45 to 76 s each on 16 vCPUs (AMD EPYC).", "rev-vdW-DF2 force constants of an adsorbate by finite differences in the DFT code, 2 runs (75 atoms): 597 to 873 s each on 16 vCPUs (AMD EPYC)."]}